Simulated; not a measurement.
{"formula": "CoSbO2I", "space_group": "P2_1/m", "property": "effective masses", "method": {"name": "r²SCAN+U+rVV10 without spin–orbit coupling or phonons, as the bare bands' conductivity masses, averaged over each edge's carriers at 300 K", "program": "The DFT code and BoltzTraP2 26.3.1"}, "notes": ["The layers lie in the bc plane.", "A carrier's mass is the harmonic mean over directions.", "The distance to the next band is the least at one k-point, among the states within 0.1 eV of the edge.", "The masses are averaged over magnetic domains.", "Spin–orbit coupling on its heavy atoms can change the masses markedly.", "The moments are held in their order, which a real crystal may have lost at 300 K. Another order, even of nearly the same energy, can halve or double a heavy mass.", "These masses can depend strongly on the U, and with the same U two codes differed by a quarter in one of our tests. Real carriers in such a crystal may hop as small polarons, which are left out.", "The remaining notes are on the crystal's structure and ground state.", "In our tests on oxides, the gap in r²SCAN with a U missed measured ones by 0.5 eV on average, and was about as often too wide as too narrow.", "With spin–orbit coupling a gap in r²SCAN+U+rVV10 is usually too narrow, so it needn't be nearer the real one than the gap without.", "r²SCAN+U+rVV10 can choose the wrong magnetic order, or give one to a crystal that really has none."], "caution": "Some of these results are doubtful; see the notes after them.", "values": {"electron_mass_mₑ": 7.1, "electron_masses_by_direction_mₑ": {"at 7° from the normal to the bc plane": 3.6, "along b": 13, "at 7° from c": 15}, "electron_mass_within_layers_mₑ": 13, "electron_density_of_states_mass_mₑ": 11, "effective_density_of_conduction_states_at_300_K_per_cm3": 9.5e+20, "distance_to_the_next_conduction_band_of_its_spin_eV": 0.0, "hole_mass_mₑ": 1.2, "hole_masses_by_direction_mₑ": {"along b": 0.53, "at 16° from c": 2.1, "at 16° from the normal to the bc plane": 4.4}, "hole_mass_within_layers_mₑ": 0.85, "hole_density_of_states_mass_mₑ": 3.1, "effective_density_of_valence_states_at_300_K_per_cm3": 1.4e+20, "distance_to_the_next_valence_band_of_its_spin_eV": 0.04}, "structure": {"cell": {"a": 7.016, "b": 3.984, "c": 7.241, "beta": 91.08}, "sites": [["Co", "2e", 0.0834, 0.25, 0.1274], ["Sb", "2e", 0.1687, 0.25, 0.6163], ["O", "2e", 0.0162, 0.25, 0.8549], ["O", "2e", 0.9599, 0.25, 0.4003], ["I", "2e", 0.4412, 0.25, 0.2326]], "relaxed_in": "r²SCAN+U+rVV10 (U = 2.3 eV on Co)", "starting_structure": "a guess, made by putting other elements into a known structure and scaling its cell"}, "ground_state": {"method": "r²SCAN+U+rVV10", "program": "dft", "energy_above_hull_meV_per_atom": 74, "magnetic_order": "antiferromagnetic"}, "notes_on_the_results": {"notes": ["The magnetic cell is twice as large as the crystal's primitive cell. That folds the bands, so the next band can be the same one, brought from another wavevector."], "on_the_method": {"known_error": "We have no test on magnets or on bands as narrow as its electrons', whose masses depend strongly on the functional and the U, and whose real carriers often hop as small polarons."}}, "run_times": {"this_property": ["r²SCAN+U+rVV10 single point with band energies, 6 runs (20 atoms, 96 k-points, spin-polarised): from 42 s (bands at 1 k-point) to 3.4 min (bands at 266 k-points) on 16 vCPUs (Intel Xeon), summing to 13 min.", "BoltzTraP2, band interpolation and Boltzmann transport (20 atoms, 16 bands, 611 irreducible k-points): 10 s on 4 vCPUs (Intel Xeon).", "Together these used 3.5 vCPU-hours."]}}